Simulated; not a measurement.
{"material": "amorphous Ga₂O₃", "defect": "interstitial Ti", "method": "These results are calculated by density functional theory, in the hybrid HSE06 unless a key names another functional. The film is modelled by 6 periodic cells, with no surface, which were chosen from 8 for a low energy and a wide gap. First the learned potential PET-MAD-S 1.6 quenched them from the melt at about 50 K/ps, with springs to keep hot anions from pairing. r²SCAN then aged each by keeping whichever of over 100 local disturbances lowered it, and r²SCAN+rVV10 relaxed it to zero stress. Plain r²SCAN then relaxed its atoms once more. Each site is a random hollow of a cell. The film only relaxes about the defect, and isn't melted or annealed with it, so an impurity that was there during growth may be bonded otherwise. The search can move the defect by a bond or more, and to another place at each charge. Our plane-wave PAW DFT code relaxed each charge at fixed volume and spin, first in r²SCAN (500 eV) from distorted starts and from the neighbouring charges' structures, and then in HSE06 (450 eV) from the best of those, at the k-point (¼, ¼, ¼), with Γ too for the band edges. Spin–orbit coupling and zero-point motion are left out. Charged cells have Kumagai and Oba's correction, and vertical levels that of Gake et al., both in our own code, with the film's dielectric constants from perturbation theory in r²SCAN, at Γ in one to three of its cells.", "known_error": "In our tests, mostly on vacancies, H and main-group guests in oxides and nitrides, a site's thermodynamic level in HSE06 moved by 0.05 eV in VASP at the same structures (root mean square), by 0.2 in a cell four times as large, and by 0.2 with 60% more starts, which moved a mean of six sites by 0.1. Most hardly moved, and a few by 1 eV or more. Those starts moved HSE06's vertical levels by 0.4 eV, and formation energies in both HSE06 and r²SCAN by 0.2, apart from two sites in Si₃N₄. Where we compared them, HSE06's gaps of such cells lay from about 1.5 eV under measured ones (SiO₂ and AlN) to about 1 over (Nb₂O₅), so whether a level near an edge is in a real film's gap isn't settled.", "check_against_measurements": "In HSE06, eleven vertical levels in amorphous oxides were 0.9 eV from measured absorption, photoemission and detrapping energies (root mean square), which misses our bar of 0.6, though an absorption also has the attraction that these leave out. The error in a change was 1.2 eV, against 2.1 for predicting none. HSE06's thermodynamic levels in two silicate glasses failed against redox potentials in melts: under 80% of pairs were in order, and changes were worse than predicting none. A melt compensates each charge and these cells don't, and the errors follow the defect's charge, by about 1 eV for each unit.", "definitions": "A level is the Fermi level at which two relaxed charges are equal in energy, whatever barrier lies between them. A vertical level keeps the atoms of its first charge, and has no attraction between electron and hole. Each method's edges are its own highest filled and lowest empty levels of the same cell with nothing added. They can be tail states, and they and the film's own traps can lie on the miscoordinated atoms that a fast quench leaves. U is the level at which a charge gains an electron less that at which it loses one. It is given only at sites where every carrier is on or beside the defect, and the spin on the Ti changes in both steps with no bond between anions made or broken, so its mean needn't be the difference of the mean levels. A carrier counts as spread if under about half of it lies in a sphere of 15 atoms' volume. So small a cell can't hold a shallow, hydrogen-like state. A state with no unpaired electron is spin-restricted. Each method has its own state of each charge, which is the lowest that it found, except that one with a spread carrier has to be 0.7 eV lower to count, and one with a carrier trapped elsewhere 0.5 eV. Charges that weren't tried can be lower, as the film itself can trap further carriers. A bond is any contact within 0.45 Å of the covalent radii's sum that no third atom bridges at over 80°. Formation energies have the Fermi level at the method's own valence edge, and exchange atoms with ω-Ti. They leave out what the glass itself gained, where undoing the defect shows a gain. If the Ti held all the change, its formal valence would be the charge. An atom's spin or share is that in its Voronoi cell.", "charges_tried": ["+3", "+2", "+1", "0"], "charges_left_out_as_too_large_for_the_cell": ["+4"], "site": "1 of 6", "place_angstrom": [9.39, 5.22, 3.48], "the_host_cells_atoms_by_number_of_bonds_in_r2scan": {"Ga": {"4": 16, "5": 20, "6": 6}, "O": {"2": 1, "3": 50, "4": 12}}, "structure_before_relaxing_made_from_the_r2scan_host": {"lattice_angstrom": [[11.111, 0.098, 0.059], [0.102, 10.433, 0.263], [0.052, 0.265, 10.515]], "positions_angstrom": {"Ga1": [1.2, 8.9, 10.68], "Ga2": [6.72, 6.31, 1.29], "Ga3": [4.69, 10.46, 4.02], "Ga4": [2.4, 1.36, 5.32], "Ga5": [0.75, 6.71, 3.29], "Ga6": [3.93, 7.1, 3.35], "Ga7": [7.64, 6.76, 4.57], "Ga8": [7.87, 10.58, 6.47], "Ga9": [4.87, 10.24, 7.3], "Ga10": [8.64, 5.41, 9.49], "Ga11": [9.61, 8.95, 4.11], "Ga12": [8.02, 1.93, 9.23], "Ga13": [0.39, 2.63, 6.72], "Ga14": [7.77, 4.08, 3.4], "Ga15": [0.97, 6.97, 7.98], "Ga16": [3.79, 9.96, 0.9], "Ga17": [10.51, 0.43, 1.22], "Ga18": [8.23, 3.24, 6.55], "Ga19": [3.12, 8.26, 6.11], "Ga20": [4.16, 3.68, 3.56], "Ga21": [2.59, 4.76, 1.36], "Ga22": [6.22, 7.37, 7.66], "Ga23": [4.3, 7.14, -0.04], "Ga24": [2.93, 4.66, 9.01], "Ga25": [0.08, 9.61, 6.34], "Ga26": [8.02, 1.29, 3.11], "Ga27": [6.53, 9.09, 2.54], "Ga28": [5.93, 2.19, 5.08], "Ga29": [11.17, 5.56, 0.23], "Ga30": [2.01, 1.66, 2.13], "Ga31": [10.14, 5.52, 5.84], "Ga32": [9.03, 7.78, 7.33], "Ga33": [10.0, 10.26, 9.36], "Ga34": [2.04, 0.91, 8.44], "Ga35": [4.84, 1.81, 9.4], "Ga36": [6.63, 9.51, 9.96], "Ga37": [2.34, 5.07, 5.67], "Ga38": [6.11, 4.3, 9.17], "Ga39": [0.19, 2.93, 9.98], "Ga40": [1.76, 9.59, 3.54], "Ga41": [5.45, 4.99, 6.27], "Ga42": [9.3, 7.79, 1.32], "O43": [0.67, 5.65, 4.84], "O44": [8.42, 4.74, 5.06], "O45": [9.87, 1.63, 9.94], "O46": [1.35, 1.06, 3.73], "O47": [4.57, 8.45, 7.22], "O48": [9.44, 6.3, 0.33], "O49": [6.98, 5.29, 10.53], "O50": [6.32, 3.35, 6.48], "O51": [10.19, 9.11, 7.94], "O52": [9.38, 10.47, 2.79], "O53": [3.31, 0.21, 2.27], "O54": [7.96, 6.62, 8.27], "O55": [5.05, 6.97, 1.65], "O56": [0.92, 10.22, 9.39], "O57": [5.86, 0.36, 5.68], "O58": [6.41, 2.52, 10.02], "O59": [6.35, 0.44, 2.95], "O60": [6.27, 6.57, 5.77], "O61": [1.62, 4.32, 10.32], "O62": [8.36, 1.51, 7.41], "O63": [7.78, 8.47, 3.81], "O64": [10.22, 7.58, 2.89], "O65": [8.16, 10.44, 9.82], "O66": [10.25, 4.5, 9.85], "O67": [0.38, 8.89, 4.62], "O68": [3.64, 5.74, 10.38], "O69": [8.52, 2.85, 2.34], "O70": [0.92, 5.52, 1.83], "O71": [4.03, 4.3, 5.38], "O72": [4.33, 3.49, 8.84], "O73": [3.28, 6.74, 5.17], "O74": [3.1, 8.75, 10.64], "O75": [2.18, 5.53, 7.55], "O76": [7.44, 8.9, 7.27], "O77": [5.54, 0.32, 8.58], "O78": [3.28, 0.93, 7.07], "O79": [2.23, 7.81, 2.95], "O80": [1.09, 9.78, 1.73], "O81": [7.93, 3.86, 8.5], "O82": [5.6, 9.77, 0.94], "O83": [10.49, 6.39, 7.51], "O84": [9.42, 10.05, 5.62], "O85": [0.97, 7.19, 9.83], "O86": [3.13, 3.08, 2.04], "O87": [3.21, 1.14, 9.99], "O88": [0.48, 1.89, 1.13], "O89": [9.24, 7.21, 5.5], "O90": [3.11, 9.82, 5.07], "O91": [5.81, 7.92, 9.49], "O92": [5.99, 3.47, 3.66], "O93": [4.11, 1.82, 4.41], "O94": [7.49, 8.07, 1.14], "O95": [7.46, 5.83, 2.9], "O96": [3.5, 5.32, 2.93], "O97": [1.15, 2.55, 8.43], "O98": [0.75, 0.82, 6.42], "O99": [10.28, 9.09, 0.47], "O100": [5.37, 5.64, 8.01], "O101": [1.76, 3.19, 5.65], "O102": [7.83, 1.84, 4.92], "O103": [1.56, 8.43, 7.06], "O104": [5.03, 8.63, 3.61], "O105": [10.06, 3.75, 6.6], "Ti106": [9.39, 5.22, 3.48]}}, "gap_in_hse06_ev": 3.86, "gap_in_r2scan_ev": 2.68, "levels": [{"charges": "+3/+2", "above_valence_edge_in_hse06_ev": null, "below_conduction_edge_in_hse06_ev": null, "notes_on_hse06": ["Here there is no value, as a carrier is spread over the cell at charge +2."]}, {"charges": "+2/+1", "above_valence_edge_in_hse06_ev": null, "below_conduction_edge_in_hse06_ev": null, "notes_on_hse06": ["Here there is no value, as a carrier is spread over the cell at charge +2."]}, {"charges": "+1/0", "above_valence_edge_in_hse06_ev": null, "below_conduction_edge_in_hse06_ev": null, "notes_on_hse06": ["Here there is no value, as a carrier is spread over the cell at charge 0."]}, {"charges": "+3/+1", "above_valence_edge_in_hse06_ev": 3.23, "below_conduction_edge_in_hse06_ev": 0.64, "above_valence_edge_in_r2scan_ev": 2.32, "notes_on_hse06": ["Here a carrier lies mainly on the film's atoms beyond the defect's first neighbours at charge +1, in a trap that the film has anyway or that the defect made."]}], "states_in_hse06": [{"charge": "+3", "unpaired_electrons": 1, "carriers": "on or beside the defect", "lowest_of_the_charges_tried_at_fermi_levels": "below 3.23 eV", "formation_energy_in_r2scan_ev": -8.51, "correction_included_in_hse06_ev": 2.07, "bonds_of_the_added_Ti": "O at 1.93, O at 1.94, O at 1.95, O at 1.97 Å", "atoms_with_most_spin": [{"atom": "Ti106", "spin": 0.9}], "unpaired_electrons_tried_in_either_method": [1], "starts": {"HSE06": 1, "r²SCAN": 10}, "largest_force_ev_per_angstrom": 0.035, "relaxed_positions_of_atoms_that_moved_over_0.15_angstrom": {"Ga5": [0.93, 6.73, 3.24], "Ga7": [7.82, 6.67, 4.44], "Ga8": [7.82, 10.42, 6.59], "Ga9": [4.88, 10.43, 7.28], "Ga10": [9.24, 4.94, 8.41], "Ga14": [6.58, 3.13, 1.41], "Ga18": [8.23, 2.92, 6.39], "Ga22": [6.04, 7.47, 7.52], "Ga28": [6.03, 2.21, 4.79], "Ga31": [10.32, 5.76, 5.63], "Ga33": [9.99, 10.13, 9.43], "Ga38": [6.19, 4.59, 9.05], "Ga41": [5.53, 5.08, 6.07], "Ga42": [9.24, 7.74, 1.59], "O43": [0.89, 5.78, 4.85], "O44": [9.09, 5.1, 4.43], "O47": [4.58, 8.63, 7.15], "O48": [9.49, 5.91, 1.2], "O49": [6.5, 4.97, 10.87], "O50": [6.49, 3.51, 6.1], "O52": [9.52, 10.53, 2.84], "O54": [8.09, 6.35, 8.29], "O57": [5.99, 0.48, 5.71], "O58": [6.46, 2.24, 10.47], "O60": [6.45, 6.6, 5.67], "O63": [8.01, 8.3, 3.44], "O64": [10.43, 7.66, 3.0], "O67": [0.4, 9.03, 4.72], "O69": [8.33, 2.84, 2.02], "O72": [4.55, 3.55, 8.94], "O73": [3.47, 6.75, 5.24], "O76": [7.39, 8.8, 7.43], "O81": [7.78, 3.66, 8.6], "O83": [10.58, 6.17, 7.49], "O85": [0.79, 7.16, 9.83], "O89": [9.27, 7.37, 5.59], "O92": [5.83, 3.22, 3.08], "O94": [7.48, 7.94, 0.97], "O95": [7.32, 5.69, 2.85], "O99": [10.24, 8.93, 0.54], "O100": [5.38, 5.71, 7.83], "O102": [7.95, 2.02, 4.74], "O105": [9.85, 3.79, 6.77], "Ti106": [8.92, 4.64, 2.54]}}, {"charge": "+2", "unpaired_electrons": 2, "carriers": "some spread over the cell", "bonds_of_the_added_Ti": "O at 1.93, O at 1.94, O at 1.94, O at 1.96 Å", "atoms_with_most_spin": [{"atom": "Ti106", "spin": 0.91}], "other_minima": [{"uncorrected_energy_over_this_in_hse06_ev": 0.21, "unpaired_electrons": 2, "carriers": "some trapped elsewhere in the film"}], "unpaired_electrons_tried_in_either_method": [0, 2], "starts": {"HSE06": 3, "r²SCAN": 16}, "largest_force_ev_per_angstrom": 0.036, "relaxed_positions_of_atoms_that_moved_over_0.15_angstrom": {"Ga5": [0.92, 6.72, 3.25], "Ga7": [7.82, 6.66, 4.43], "Ga8": [7.83, 10.43, 6.58], "Ga9": [4.88, 10.42, 7.28], "Ga10": [9.22, 4.96, 8.41], "Ga14": [6.57, 3.13, 1.41], "Ga18": [8.22, 2.94, 6.4], "Ga22": [6.06, 7.47, 7.53], "Ga28": [6.03, 2.21, 4.8], "Ga31": [10.31, 5.72, 5.65], "Ga38": [6.18, 4.58, 9.04], "Ga41": [5.52, 5.09, 6.07], "Ga42": [9.24, 7.74, 1.57], "O43": [0.88, 5.78, 4.86], "O44": [9.1, 5.1, 4.41], "O47": [4.59, 8.62, 7.15], "O48": [9.49, 5.91, 1.18], "O49": [6.5, 4.97, 10.86], "O50": [6.48, 3.51, 6.11], "O52": [9.52, 10.52, 2.85], "O54": [8.07, 6.37, 8.3], "O57": [5.99, 0.48, 5.71], "O58": [6.47, 2.23, 10.47], "O60": [6.46, 6.6, 5.67], "O63": [8.01, 8.31, 3.46], "O64": [10.43, 7.66, 2.99], "O67": [0.41, 9.02, 4.71], "O69": [8.32, 2.84, 2.03], "O72": [4.54, 3.54, 8.93], "O73": [3.47, 6.75, 5.24], "O76": [7.4, 8.81, 7.42], "O81": [7.78, 3.66, 8.59], "O83": [10.56, 6.19, 7.5], "O85": [0.8, 7.16, 9.84], "O89": [9.27, 7.35, 5.58], "O92": [5.83, 3.22, 3.1], "O94": [7.49, 7.95, 0.98], "O95": [7.32, 5.69, 2.84], "O99": [10.24, 8.94, 0.53], "O100": [5.37, 5.72, 7.83], "O102": [7.95, 2.01, 4.75], "O105": [9.85, 3.82, 6.75], "Ti106": [8.92, 4.64, 2.53]}}, {"charge": "+1", "unpaired_electrons": 1, "carriers": "some trapped elsewhere in the film", "lowest_of_the_charges_tried_at_fermi_levels": "above 3.23 eV", "formation_energy_in_r2scan_ev": -3.88, "correction_included_in_hse06_ev": 0.59, "bonds_of_the_added_Ti": "O at 1.74, O at 2.02, O at 2.04, O at 2.06 Å", "shortest_new_or_shortened_unbridged_contacts_between_the_films_cations": ["Ga13–Ga18 at 2.57 Å"], "atoms_with_most_spin": [{"atom": "Ti106", "spin": 0.92}], "trapped_pairs": [{"what": "a pair of electrons", "mainly_on": [{"atom": "Ga13", "share": 0.38, "from_the_added_atom_angstrom": 4.2, "bonds": "O at 1.92, O at 2.05, O at 2.28, Ga at 2.57 Å"}, {"atom": "Ga18", "share": 0.12, "from_the_added_atom_angstrom": 3.9, "bonds": "O at 1.83, O at 1.89, O at 1.92, O at 2.13, Ga at 2.57 Å"}]}], "other_minima": [{"uncorrected_energy_over_this_in_hse06_ev": 1.1, "unpaired_electrons": 1, "carriers": "some spread over the cell"}], "unpaired_electrons_tried_in_either_method": [1, 3], "starts": {"HSE06": 2, "r²SCAN": 22}, "largest_force_ev_per_angstrom": 0.027, "relaxed_positions_of_atoms_that_moved_over_0.15_angstrom": {"Ga2": [6.63, 6.32, 1.45], "Ga4": [2.54, 1.41, 5.41], "Ga7": [7.6, 6.99, 4.5], "Ga9": [4.96, 10.37, 7.3], "Ga10": [8.96, 4.97, 8.45], "Ga11": [9.69, 9.1, 4.11], "Ga13": [0.05, 2.29, 5.32], "Ga14": [6.48, 3.1, 1.44], "Ga18": [8.71, 2.8, 6.04], "Ga24": [2.7, 4.31, 9.0], "Ga26": [8.07, 1.27, 2.93], "Ga28": [6.06, 2.25, 4.84], "Ga31": [10.26, 5.63, 5.7], "Ga34": [1.93, 1.0, 8.29], "Ga35": [4.8, 1.77, 9.55], "Ga38": [5.97, 4.53, 9.24], "Ga41": [5.63, 4.97, 6.17], "O43": [0.87, 5.87, 4.96], "O44": [9.76, 4.69, 4.12], "O47": [4.66, 8.58, 7.2], "O48": [9.42, 5.93, 1.03], "O49": [6.41, 5.01, 11.02], "O50": [6.69, 3.5, 6.03], "O57": [5.99, 0.44, 5.66], "O58": [6.32, 2.21, 10.54], "O59": [6.34, 0.52, 2.8], "O61": [1.48, 4.39, 10.45], "O63": [7.84, 8.64, 3.73], "O64": [10.29, 7.71, 2.97], "O69": [8.26, 2.84, 1.93], "O72": [4.41, 3.48, 8.99], "O73": [3.46, 6.76, 5.24], "O77": [5.66, 0.44, 8.59], "O81": [7.61, 3.7, 8.87], "O85": [0.79, 7.19, 9.81], "O92": [5.8, 3.3, 3.14], "O97": [1.48, 2.75, 8.58], "O101": [1.75, 3.19, 5.43], "O102": [7.9, 1.82, 4.63], "O105": [9.36, 4.35, 6.76], "Ti106": [9.01, 4.6, 2.55]}}, {"charge": "0", "unpaired_electrons": 0, "carriers": "some spread over the cell", "bonds_of_the_added_Ti": "O at 1.69, O at 1.87, O at 1.90, O at 1.91 Å", "shortest_new_or_shortened_unbridged_contacts_between_the_films_cations": ["Ga13–Ga18 at 2.39 Å"], "unpaired_electrons_tried_in_either_method": [0, 2, 4], "starts": {"HSE06": 2, "r²SCAN": 25}, "largest_force_ev_per_angstrom": 0.028, "relaxed_positions_of_atoms_that_moved_over_0.15_angstrom": {"Ga2": [6.56, 6.33, 1.39], "Ga4": [2.6, 1.39, 5.46], "Ga7": [7.52, 7.03, 4.54], "Ga8": [7.88, 10.42, 6.56], "Ga9": [4.99, 10.37, 7.31], "Ga10": [8.95, 4.91, 8.38], "Ga11": [9.68, 9.12, 4.08], "Ga13": [0.17, 2.16, 5.16], "Ga14": [6.39, 3.09, 1.47], "Ga16": [3.66, 9.87, 0.93], "Ga18": [9.04, 2.6, 6.0], "Ga24": [2.7, 4.29, 8.98], "Ga25": [0.19, 9.56, 6.43], "Ga28": [6.07, 2.29, 4.95], "Ga31": [10.24, 5.59, 5.67], "Ga34": [1.96, 0.98, 8.34], "Ga35": [4.82, 1.76, 9.58], "Ga38": [5.97, 4.51, 9.22], "O43": [0.82, 5.82, 4.9], "O44": [9.77, 4.66, 3.96], "O47": [4.65, 8.58, 7.21], "O48": [9.44, 5.83, 1.14], "O49": [6.38, 4.99, 11.03], "O50": [6.49, 3.46, 6.24], "O52": [9.49, 10.6, 2.77], "O54": [8.0, 6.49, 8.34], "O55": [4.91, 7.02, 1.68], "O57": [6.04, 0.45, 5.69], "O58": [6.35, 2.17, 10.58], "O59": [6.35, 0.55, 2.82], "O61": [1.49, 4.35, 10.44], "O63": [7.83, 8.64, 3.74], "O64": [10.27, 7.69, 2.96], "O66": [10.23, 4.53, 9.65], "O69": [8.24, 2.96, 2.0], "O72": [4.41, 3.45, 9.0], "O77": [5.68, 0.43, 8.61], "O78": [3.39, 1.01, 7.14], "O81": [7.62, 3.68, 8.89], "O85": [0.75, 7.16, 9.8], "O89": [9.11, 7.1, 5.49], "O92": [5.8, 3.33, 3.2], "O97": [1.47, 2.73, 8.55], "O98": [0.91, 0.78, 6.42], "O101": [1.76, 3.15, 5.4], "O102": [7.91, 1.97, 4.65], "O105": [9.32, 4.3, 6.66], "Ti106": [8.85, 4.68, 2.54]}}]}